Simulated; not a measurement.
{"material": "amorphous SiO₂/largely crystalline HfO₂ with an oxide layer of 75% Gd and 25% Dy", "family": "dipole layers between amorphous silica and largely crystalline hafnia", "design": {"dopant": "Dy", "codopant": "Gd", "share": 75}, "added_cations_1e14_per_cm2": {"Dy": 1.81, "Gd": 5.44}, "method": "Learned potentials made this structure. NEP89 quenched the two films, and PET-MAD relaxed them, and then, with every mass set to 25 u, melted the middle of the stack at 5000 K, held it at 3200 K for 4.5 ps, cooled it to 1400 K in 9 ps and then to 100 K, and relaxed it. r²SCAN in VASP at 420 eV (PAW, Γ point, dipole correction) then relaxed it for up to 12 steps, towards 0.12 eV/Å. Atoms tagged 0 stayed where the potentials put them, and those tagged 2 moved as one body. A threshold shift is the vacuum step of a blank, which is the same stack with a layer of HfO₂, less this stack's. The learned potential is poor for open 4f shells, so it melted Y in place of Dy, and only the DFT relaxation tells the two apart. There Dy is trivalent, with its 4f electrons held in the core, so their levels are left out of the gap. The learned potential is poor for open 4f shells, so it melted Y in place of Gd, and only the DFT relaxation tells the two apart. There Gd is trivalent, with its 4f electrons held in the core, so their levels are left out of the gap. Our DFT code has no PAW file of Eu, Gd or Yb with 4f in the core, so VASP calculated these cells. The undoped ones are our DFT code's.", "check_against_measurements": "This method missed its check: for six elements, differences between mean shifts were 0.32 V off, where 0.25 was allowed and predicting no change gives 0.44. That supports a large change's direction, and not its size. The other quantities are unchecked. Measured with Dy alone, in other stacks: about −0.25 V from a 1 nm cap, of which an unknown share reached the interface (Van Elshocht et al., Journal of Vacuum Science and Technology B 27, 209, 2009). Measured with Gd alone, in other stacks: about −0.35 V from a cap of unknown dose, though +0.11 V without the gate's silicon overlayer (Caraveo-Frescas et al., Applied Physics Letters, 2012).", "limits": "There is no silicon channel, gate metal or fixed charge, and the layer was put at the interface by hand. The potentials have no explicit long-range electrostatics. PET-MAD's energies favour large dipoles more than r²SCAN's do, so it probably exaggerates differences between layers. The slab's free faces can set its gap. The melt's height is fixed by an assumed volume for each oxide, which the added thickness mostly repeats.", "note": "This is one small glass. Its step scatters from glass to glass by 0.6 to 1.2 V, depending on the layer, so only the mean of many is a prediction. A state's shares are of its weight inside VASP's PAW spheres, and another division would give other shares.", "caution": "Some of these results are doubtful; see the notes after them.", "zero_of_the_shifts": "The blank only adds HfO₂ to HfO₂, which should shift nothing, yet its vacuum step lies 0.26 ± 0.05 V from that of the stack with no layer, for an unknown cause. So the zero of these shifts is unsure by about that much, and those from the blank were mostly more negative than the measured ones.", "threshold_shift_of_all_cells_V": {"mean": -0.475, "standard_error": 0.069, "cells": 128, "mean_from_the_stack_with_no_layer": -0.21}, "r2SCAN": {"vacuum_step_hafnia_less_silica_eV": -0.425, "slab_gap_eV": 3.906, "highest_filled_state_shares": {"Si": 0.0, "O": 0.95, "Hf": 0.05, "Gd": 0.0, "Dy": 0.0}, "lowest_empty_state_shares": {"Si": 0.02, "O": 0.23, "Hf": 0.27, "Gd": 0.4, "Dy": 0.08}, "threshold_shift_V": -0.967, "largest_force_left_eV_per_angstrom": 0.095, "dopants": {"Dy": {"effective_coordination_number": 5.76, "oxygen_bond_angstrom": 2.264, "share_of_its_oxygens_on_Si": 0.09, "share_of_its_oxygens_on_Hf": 0.91}, "Gd": {"effective_coordination_number": 5.41, "oxygen_bond_angstrom": 2.282, "share_of_its_oxygens_on_Si": 0.54, "share_of_its_oxygens_on_Hf": 0.5}}, "Si_O_Si_bridges": 44, "oxygens_on_one_Si": 9, "O_O_bonds": 0}, "structure_from_the_learned_potentials": {"cell_angstrom": [10.5, 10.5, 29.0], "elements": "Si O O O O O O O O O Si Si O Si O O O O O Si O O Si Si Si O O Si O O O O O Si Si Si Si O O O Si O Si O O Si O Si O O O O O O O Si Si O O Si O Si Si O O Si O O O O O Si Hf Hf O Hf Hf O O O Hf O Hf O O O O O O O O O O O Hf Hf O O O O O O O O O O O Hf O O O Hf O Hf Hf O Hf O O Hf O Hf Hf O O Hf O O Hf O O Hf Hf O Hf O O O Hf O Hf O O Hf O Gd O O O Dy O O O O Gd Gd Gd O O Gd Dy Gd O O", "tags": "01001000000011111010000110011010001111010101011010101011001001100001111011121212221222222221112211222112122112121211121212221112211121211112122111111111111111111111", "positions_angstrom": [[1.001, 0.464, 6.148], [0.741, 9.1, 9.768], [0.733, 9.462, 5.521], [10.414, 1.648, 5.807], [2.945, 8.202, 10.978], [9.079, 9.995, 8.485], [3.467, 5.588, 7.36], [7.79, 6.24, 5.16], [2.524, 7.428, 5.535], [0.857, 7.606, 7.473], [3.625, 1.691, 6.612], [9.263, 5.832, 5.743], [0.47, 2.176, 13.008], [6.306, 7.044, 12.814], [9.213, 0.978, 11.982], [6.598, 1.011, 12.09], [7.842, 3.743, 12.307], [1.061, 4.887, 7.71], [2.124, 2.09, 11.283], [0.24, 6.236, 8.103], [2.949, 3.075, 7.098], [9.174, 3.035, 7.84], [0.988, 7.881, 5.871], [7.965, 4.987, 11.319], [3.389, 2.839, 10.578], [4.939, 6.402, 5.212], [7.831, 2.153, 5.782], [0.563, 1.205, 11.649], [0.298, 6.282, 9.695], [4.55, 7.909, 7.292], [4.604, 1.945, 9.953], [6.599, 3.22, 7.84], [0.977, 0.293, 7.754], [2.572, 4.368, 7.973], [7.866, 0.875, 11.051], [0.077, 10.38, 9.014], [0.351, 6.154, 11.279], [7.689, 9.804, 10.466], [10.41, 6.859, 5.15], [5.327, 8.111, 12.074], [3.802, 6.824, 6.327], [7.846, 2.128, 9.953], [9.294, 2.764, 6.216], [8.017, 4.718, 9.716], [5.089, 1.95, 5.944], [4.558, 8.366, 10.665], [2.888, 3.975, 9.506], [7.906, 3.385, 8.817], [1.223, 5.099, 12.056], [3.947, 0.714, 7.845], [7.641, 0.082, 14.348], [9.305, 6.053, 7.367], [0.166, 1.127, 10.034], [6.349, 5.993, 7.322], [3.977, 3.624, 11.883], [6.329, 0.827, 13.718], [7.565, 9.588, 8.816], [6.233, 4.165, 5.385], [0.601, 7.633, 11.965], [6.339, 5.727, 5.715], [6.504, 0.295, 8.59], [4.959, 0.591, 9.098], [1.448, 8.852, 11.201], [2.498, 0.951, 5.7], [7.126, 8.416, 7.797], [6.422, 2.822, 6.253], [9.533, 4.225, 5.49], [9.276, 5.885, 11.73], [5.388, 7.4, 9.595], [4.936, 0.218, 14.15], [4.616, 9.864, 10.085], [5.906, 7.376, 8.027], [1.854, 9.572, 19.254], [8.704, 2.896, 19.636], [8.014, 7.718, 19.178], [8.822, 7.128, 23.421], [6.202, 8.272, 18.123], [1.819, 8.382, 21.837], [3.56, 9.951, 20.201], [1.822, 0.407, 22.031], [3.571, 9.794, 22.32], [5.321, 8.382, 21.839], [3.182, 3.559, 16.493], [0.074, 5.978, 23.844], [3.571, 3.171, 23.792], [8.822, 5.655, 22.035], [0.071, 8.418, 23.793], [5.32, 3.131, 21.835], [7.067, 3.17, 23.791], [7.071, 8.42, 23.796], [3.573, 0.731, 23.845], [0.113, 9.597, 20.212], [3.478, 4.599, 20.182], [9.116, 1.152, 19.007], [3.572, 4.543, 22.32], [0.071, 9.793, 22.323], [1.502, 1.185, 18.923], [4.768, 4.291, 17.684], [0.072, 3.17, 23.79], [7.07, 0.731, 23.85], [1.822, 3.133, 21.835], [8.95, 3.913, 17.894], [0.059, 3.755, 20.15], [3.572, 5.98, 23.848], [1.82, 7.578, 18.849], [8.82, 8.382, 21.839], [5.323, 0.406, 22.031], [10.372, 4.552, 16.366], [3.265, 1.632, 16.494], [5.32, 5.657, 22.032], [1.908, 4.13, 18.099], [7.071, 9.793, 22.325], [3.001, 6.15, 16.731], [1.823, 7.127, 23.419], [5.294, 0.575, 19.768], [7.233, 4.629, 19.977], [8.881, 9.681, 19.166], [8.82, 0.406, 22.036], [7.692, 9.54, 17.345], [5.322, 1.878, 23.419], [4.807, 6.983, 18.86], [8.821, 1.878, 23.42], [5.321, 7.128, 23.421], [7.07, 5.981, 23.845], [6.601, 2.173, 19.467], [8.853, 9.888, 15.792], [6.972, 9.935, 20.116], [0.072, 0.73, 23.846], [1.822, 1.88, 23.418], [9.743, 1.152, 15.647], [10.008, 6.252, 17.555], [3.092, 6.083, 18.71], [7.07, 4.544, 22.32], [9.112, 4.432, 14.867], [0.072, 4.543, 22.32], [7.635, 7.542, 13.514], [6.944, 6.34, 17.217], [3.977, 2.181, 19.574], [8.286, 5.883, 18.516], [1.824, 5.658, 22.029], [1.923, 2.95, 19.746], [3.567, 8.421, 23.79], [8.82, 3.132, 21.837], [5.323, 3.735, 19.542], [2.306, 9.604, 17.046], [9.555, 6.659, 13.95], [0.706, 5.997, 15.243], [10.287, 9.578, 17.556], [6.552, 2.368, 14.274], [5.091, 6.113, 16.028], [6.631, 5.859, 11.664], [5.195, 10.114, 18.082], [10.004, 8.453, 15.09], [1.24, 10.221, 12.044], [5.664, 3.996, 13.14], [2.105, 3.596, 13.256], [1.085, 0.998, 16.798], [5.487, 6.108, 13.876], [5.276, 8.209, 16.305], [8.897, 2.354, 13.904], [0.977, 7.691, 16.657], [4.28, 10.166, 16.125], [1.285, 3.233, 15.662], [3.909, 4.079, 14.723]]}, "structure_after_r2SCAN": {"cell_angstrom": [10.5, 10.5, 29.0], "elements": "Si O O O O O O O O O Si Si O Si O O O O O Si O O Si Si Si O O Si O O O O O Si Si Si Si O O O Si O Si O O Si O Si O O O O O O O Si Si O O Si O Si Si O O Si O O O O O Si Hf Hf O Hf Hf O O O Hf O Hf O O O O O O O O O O O Hf Hf O O O O O O O O O O O Hf O O O Hf O Hf Hf O Hf O O Hf O Hf Hf O O Hf O O Hf O O Hf Hf O Hf O O O Hf O Hf O O Hf O Gd O O O Dy O O O O Gd Gd Gd O O Gd Dy Gd O O", "tags": "01001000000011111010000110011010001111010101011010101011001001100001111011121212221222222221112211222112122112121211121212221112211121211112122111111111111111111111", "positions_angstrom": [[1.001, 0.464, 6.148], [0.753, 9.112, 9.759], [0.733, 9.462, 5.521], [10.414, 1.648, 5.807], [2.956, 8.2, 10.969], [9.079, 9.995, 8.485], [3.467, 5.588, 7.36], [7.79, 6.24, 5.16], [2.524, 7.428, 5.535], [0.857, 7.606, 7.473], [3.625, 1.691, 6.612], [9.263, 5.832, 5.743], [0.5, 2.18, 13.009], [6.334, 7.123, 12.804], [9.258, 0.984, 11.959], [6.647, 1.072, 12.08], [7.869, 3.814, 12.284], [1.061, 4.887, 7.71], [2.125, 2.112, 11.258], [0.24, 6.236, 8.103], [2.949, 3.075, 7.098], [9.174, 3.035, 7.84], [0.988, 7.881, 5.871], [7.952, 5.053, 11.29], [3.395, 2.859, 10.577], [4.939, 6.402, 5.212], [7.831, 2.153, 5.782], [0.581, 1.221, 11.644], [0.322, 6.313, 9.683], [4.55, 7.909, 7.292], [4.608, 1.965, 9.945], [6.599, 3.22, 7.84], [0.977, 0.293, 7.754], [2.572, 4.368, 7.973], [7.9, 0.89, 11.044], [0.078, 10.387, 9.014], [0.325, 6.199, 11.261], [7.693, 9.812, 10.466], [10.41, 6.859, 5.15], [5.35, 8.18, 12.06], [3.802, 6.824, 6.327], [7.866, 2.132, 9.939], [9.294, 2.764, 6.216], [7.988, 4.737, 9.692], [5.089, 1.95, 5.944], [4.566, 8.388, 10.659], [2.897, 3.998, 9.504], [7.906, 3.385, 8.817], [1.153, 5.135, 12.067], [3.947, 0.714, 7.845], [7.634, 0.119, 14.357], [9.305, 6.053, 7.367], [0.185, 1.138, 10.022], [6.349, 5.993, 7.322], [3.979, 3.654, 11.873], [6.346, 0.877, 13.697], [7.565, 9.588, 8.816], [6.233, 4.165, 5.385], [0.608, 7.672, 11.946], [6.339, 5.727, 5.715], [6.504, 0.295, 8.59], [4.962, 0.607, 9.098], [1.471, 8.873, 11.186], [2.498, 0.951, 5.7], [7.126, 8.416, 7.797], [6.422, 2.822, 6.253], [9.533, 4.225, 5.49], [9.244, 5.981, 11.661], [5.39, 7.412, 9.592], [4.922, 0.291, 14.054], [4.602, 9.881, 10.073], [5.906, 7.376, 8.027], [1.955, 9.695, 19.259], [8.787, 3.041, 19.578], [8.077, 7.862, 19.155], [8.918, 7.313, 23.336], [6.283, 8.415, 18.111], [1.914, 8.568, 21.752], [3.666, 10.117, 20.145], [1.917, 0.593, 21.947], [3.667, 9.98, 22.236], [5.417, 8.568, 21.754], [3.243, 3.665, 16.476], [0.17, 6.164, 23.76], [3.667, 3.357, 23.707], [8.917, 5.841, 21.95], [0.167, 8.603, 23.709], [5.415, 3.317, 21.751], [7.163, 3.356, 23.706], [7.166, 8.606, 23.712], [3.668, 0.916, 23.76], [0.191, 9.771, 20.148], [3.567, 4.749, 20.118], [9.193, 1.299, 18.942], [3.667, 4.728, 22.236], [0.167, 9.978, 22.238], [1.588, 1.323, 18.933], [4.817, 4.426, 17.635], [0.168, 3.355, 23.705], [7.166, 0.916, 23.765], [1.917, 3.318, 21.751], [9.022, 4.067, 17.862], [0.148, 3.908, 20.073], [3.668, 6.166, 23.763], [1.892, 7.711, 18.845], [8.916, 8.568, 21.754], [5.419, 0.592, 21.946], [10.454, 4.681, 16.367], [3.325, 1.754, 16.475], [5.416, 5.842, 21.947], [1.981, 4.281, 18.047], [7.166, 9.978, 22.24], [3.07, 6.343, 16.706], [1.918, 7.313, 23.334], [5.388, 0.739, 19.708], [7.312, 4.779, 19.924], [8.96, 9.827, 19.123], [8.916, 0.592, 21.951], [7.751, 9.664, 17.329], [5.418, 2.063, 23.334], [4.875, 7.115, 18.799], [8.917, 2.064, 23.336], [5.416, 7.313, 23.336], [7.165, 6.167, 23.76], [6.686, 2.333, 19.396], [8.898, 9.965, 15.772], [7.067, 10.115, 20.059], [0.168, 0.916, 23.761], [1.918, 2.065, 23.334], [9.745, 1.235, 15.63], [10.088, 6.388, 17.533], [3.16, 6.232, 18.668], [7.166, 4.729, 22.236], [9.186, 4.537, 14.868], [0.168, 4.729, 22.235], [7.674, 7.632, 13.471], [7.046, 6.47, 17.2], [4.069, 2.338, 19.514], [8.375, 6.036, 18.502], [1.92, 5.843, 21.944], [2.01, 3.099, 19.698], [3.663, 8.607, 23.706], [8.916, 3.317, 21.752], [5.406, 3.88, 19.495], [2.359, 9.723, 17.088], [9.613, 6.727, 13.931], [0.797, 6.088, 15.243], [10.317, 9.69, 17.499], [6.559, 2.414, 14.273], [5.176, 6.239, 16.046], [6.627, 5.931, 11.647], [5.286, 10.254, 18.042], [10.053, 8.536, 15.068], [1.288, 10.241, 12.033], [5.663, 4.072, 13.157], [2.105, 3.656, 13.281], [1.106, 1.114, 16.809], [5.519, 6.212, 13.884], [5.389, 8.325, 16.296], [8.914, 2.44, 13.913], [1.045, 7.814, 16.646], [4.31, 10.248, 16.086], [1.334, 3.335, 15.651], [3.935, 4.176, 14.706]]}, "notes_on_the_results": {"known_limit": "Where our DFT code holds a lanthanide's 4f shell in the core, it uses pslibrary's PAW files with an added f projector. That projector was set by agreement with VASP, so a repeat in VASP isn't wholly independent. "}, "run_times": ["melt and quench of 2 cells with the learned potential PET-MAD, 64 runs (164 atoms): 1,963 to 4,196 s each on 4 vCPUs (AMD EPYC, Intel Xeon).", "r²SCAN relaxation in VASP, 128 runs (164 atoms): 984 to 3,728 s each on 16 vCPUs (AMD EPYC, Intel Xeon).", "HSE06 single point in VASP, 4 runs (164 atoms): 1,331 to 1,927 s each on 16 vCPUs (AMD EPYC, Intel Xeon)."]}